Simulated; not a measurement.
{"formula": "CsSrZnCl5", "space_group": "C2/c", "property": "refractive index and optical absorption", "method": {"name": "r²SCAN+rVV10 by independent particles, moved to HSE06's gap, without excitons, local fields, phonons or spin–orbit coupling", "program": "dft", "known_error": "In our tests on 54 crystals with direct gaps over 1.2 eV, it missed the refractive index measured below the gap by 3% on average, while Abbe numbers were about a quarter too high, and absorption near the edge was often only half the measured."}, "notes": ["The onsets rest on HSE06's gap, which is too narrow in such halides, and leave out excitons, which lower a real edge and so take back part of that error. In our tests on five, that gap lay from 1.5 eV under the measured edge of absorption to 0.3 above it.", "The remaining notes are on the crystal's structure and ground state.", "The gap of a halide in r²SCAN+rVV10 is typically 25 to 35% too narrow, by our tests."], "values": {"refractive_index_at_long_wavelengths": 1.62, "electronic_permittivity": 2.61, "refractive_index_at_589_nm": 1.64, "refractive_index_at_589_nm_by_polarisation": {"at 13° from a": 1.63, "at 11° from c": 1.64, "along b": 1.64}, "birefringence_at_long_wavelengths": 0.016, "birefringence_at_589_nm": 0.017, "abbe_number": 47, "onset_of_direct_absorption_at_1_per_μm_eV": 6.24, "onset_above_band_gap_eV": 0.05, "onset_of_direct_absorption_at_10_per_μm_eV": 6.9, "direct_absorption_at_589_nm_per_μm": 0, "efficiency_of_an_ideal_solar_cell_0.5_μm_thick_by_direct_absorption_percent": 0.0}, "structure": {"cell": {"a": 9.249, "b": 12.587, "c": 9.915, "beta": 113.96}, "sites": [["Cs", "4e", 0, 0.3541, 0.25], ["Sr", "4a", 0, 0, 0], ["Zn", "4e", 0, 0.6888, 0.25], ["Cl", "4e", 0, 0.0942, 0.25], ["Cl", "8f", 0.1105, 0.2109, 0.6267], ["Cl", "8f", 0.1783, 0.4156, 0.9301]], "relaxed_in": "r²SCAN+rVV10", "starting_structure": "a calculated one from the Alexandria database"}, "ground_state": {"method": "r²SCAN+rVV10", "program": "dft", "energy_above_hull_meV_per_atom": 69, "magnetic_order": "none"}, "notes_on_the_results": {"notes": ["Every transition is moved up by 0.89 eV, which makes the least direct gap 6.19 eV, as in HSE06. That is also its band gap.", "The transition across r²SCAN+rVV10's least direct gap, at Γ, is allowed: its Kane energy 2|p|²/m is 2.03 eV, as a mean over polarisations. Another strong transition lies only 0.06 eV higher, and isn't counted.", "The polarisations' onsets lie close together: their spread, from where one reaches 1 per μm to where all do, is 0.08 eV.", "Up to 13 eV, the mean ε₂, smoothed by 0.1 eV, has peaks of 1.7 at 7.5 eV, 3.7 at 9.0 eV and 3.6 at 10.8 eV."]}, "run_times": {"this_property": ["HSE06 single point with band energies (16 atoms, 12 k-points, bands at 4 k-points): 35 s on 16 vCPUs (Intel Xeon).", "r²SCAN+rVV10 single point with independent-particle optics (16 atoms, 36 k-points, 18-point k-mesh for the optics, 167 bands, k·p interpolation between the k-points): 2.5 min on 4 vCPUs (Intel Xeon).", "r²SCAN+rVV10 single point with independent-particle optics (16 atoms, 36 k-points, 1 k-point for the optics, 59 empty bands): 1.8 min on 4 vCPUs (Intel Xeon).", "Together these used 27 vCPU-minutes."]}}